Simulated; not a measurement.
{"material": "amorphous Si₅₇P₂₇Ti₁₆ oxide", "family": "silicate glasses and oxynitrides", "design": {"base": "Si", "second": "P", "second_percent": 27, "third": "Ti", "third_percent": 16, "fourth": null, "fourth_percent": 0, "nitrogen": 0}, "nominal_atomic_percent": {"O": 68.1, "P": 8.61, "Si": 18.18, "Ti": 5.1}, "method": "One cell of this glass, which learned potentials quenched from the melt and DFT then relaxed. One cell's values scatter about the glass's. Springs kept the hot anions from pairing. So fast a quench leaves more disorder than a real glass has, and the composition may really crystallise or unmix. VASP then calculated the cells in r²SCAN+rVV10 at one k-point, without spin. A cell counts as relaxed if no force is over 0.15 eV/Å. A learned potential proposes how the ions follow a strain or a field, and directions in which it slides are pinned. That can leave one cell's modulus a fifth too high. The moduli are Voigt's averages, an upper bound. Neighbours are counted within 1.32 times the cation's usual distance to its three nearest anions, and their means are over the cations. The mean bond length averages each kind of bond's median. The formation energy is from the elements' crystals and molecules, whose runs had their own cutoff and k-meshes, with no correction. The electrons' responses are plain r²SCAN's. The spectrum is of independent electrons on a finer mesh, with the empty bands raised by HSE06's shift. Tauc's line is fitted where α is 30,000 to 200,000 per cm, and no gap is given where it ends well below the cells' lowest transitions. The index is at 633 nm, from ε∞ in a finite field, with that spectrum's dispersion.", "check_against_measurements": {"summary": "Against measurements on dense films and bulk glasses of oxides and oxynitrides, this method's mean error, and its root-mean-square error in a change, were: density 1% low and 5% (45 cases); Young's modulus 18% low and 21% (29 cases); index 1% high and 3% (34 cases); dielectric constant κ 3% low and 37% (76 cases); Tauc gap 13% low and 23% (31 cases, and 1 with no value). Over amorphous materials of all sorts, they were 1% high and 2% for 50 bond lengths, and 1% high and 13% for 53 coordination numbers. No formation energy or thermal conductivity was compared.", "properties": {"density": {"bar": "met", "least_change_taken_as_resolved": "12%"}, "Young's modulus": {"bar": "missed, with an error in a change of 21% (23% among films), against a bar of 11% and 64% for predicting no change", "least_change_taken_as_resolved": "26%"}, "refractive index": {"bar": "missed, with an error in a change of 4.1% among films, against a bar of 3.5% and 19% for predicting no change", "least_change_taken_as_resolved": "7%"}, "dielectric constant κ": {"bar": "missed, with an error in a change of 37% (45% among films), against a bar of 15% and 90% for predicting no change", "least_change_taken_as_resolved": "45%"}, "Tauc gap": {"bar": "missed, with an error in a change of 23%, against a bar of 9% and 39% for predicting no change", "least_change_taken_as_resolved": "26%"}, "mean bond length": {"bar": "missed, with an error in a change of 2.7% among films, against a bar of 2% and 22% for predicting no change", "least_change_taken_as_resolved": "4%"}, "mean coordination number": {"bar": "missed, with an error in a change of 13% (15% among films), against a bar of 10% and 69% for predicting no change", "least_change_taken_as_resolved": "17%"}}}, "atoms_in_the_cell": {"O": 66, "P": 8, "Si": 18, "Ti": 5}, "density_g_per_cm3": 2.495, "youngs_modulus_gpa": 64.791, "mean_coordination": 4.129, "mean_bond_length_angstrom": 1.645, "formation_energy_ev_per_atom": -2.826, "static_dielectric_constant": 5.17, "refractive_index": 1.583, "tauc_gap_ev": 4.657, "bulk_modulus_gpa": 38.625, "shear_modulus_gpa": 26.544, "electronic_dielectric_constant": 2.458, "hse06_gap_between_levels_at_gamma_ev": 4.65, "failures": [], "structure_from_the_learned_potential": {"cubic_cell_side_angstrom": 11.066, "positions_angstrom": {"O": [[1.416, 2.514, 9.691], [10.776, 0.842, 8.871], [10.468, 7.597, 7.093], [8.936, 3.709, 1.662], [1.862, 0.155, 6.801], [8.632, 3.228, 6.474], [8.997, 5.721, 5.725], [6.914, 5.263, 7.235], [6.636, 8.18, 0.835], [2.053, 1.55, 2.098], [2.3, 9.802, 1.9], [2.578, 4.5, 8.521], [10.888, 2.596, 2.817], [8.122, 0.773, 8.996], [0.416, 4.52, 5.569], [1.436, 6.903, 8.548], [11.008, 8.353, 3.639], [3.688, 2.965, 10.231], [2.188, 9.848, 4.75], [8.436, 7.543, 2.771], [6.056, 6.26, 9.412], [8.459, 8.986, 5.987], [5.292, 3.597, 2.887], [4.862, 1.417, 1.799], [0.139, 0.156, 2.935], [5.761, 1.296, 10.084], [2.152, 8.734, 6.943], [2.998, 0.332, 10.68], [9.29, 1.087, 1.568], [11.017, 2.962, 7.69], [6.752, 10.029, 10.256], [2.394, 6.2, 6.116], [6.709, 7.184, 5.45], [4.353, 0.891, 5.742], [4.902, 9.935, 0.997], [2.898, 3.535, 5.721], [2.151, 5.063, 3.744], [9.284, 0.753, 6.593], [10.97, 10.649, 0.403], [3.127, 2.093, 7.922], [5.967, 3.302, 0.552], [3.357, 5.599, 1.55], [9.337, 9.827, 2.205], [1.464, 1.601, 4.546], [5.876, 0.037, 7.83], [4.488, 5.87, 3.83], [6.456, 8.32, 7.774], [10.69, 5.306, 0.024], [5.78, 3.663, 8.94], [4.933, 8.442, 10.027], [6.9, 1.297, 5.713], [6.783, 4.788, 4.598], [8.044, 4.541, 9.684], [7.23, 2.101, 2.416], [8.938, 1.998, 4.19], [10.225, 7.495, 9.72], [2.706, 7.407, 3.241], [6.003, 9.817, 5.621], [10.297, 5.334, 8.202], [4.036, 7.236, 7.903], [0.021, 9.779, 5.985], [10.104, 2.803, 10.136], [10.619, 7.712, 1.253], [6.521, 5.861, 2.15], [9.57, 9.785, 8.164], [8.491, 6.414, 0.438]], "P": [[3.157, 5.958, 2.947], [1.563, 9.909, 6.14], [10.262, 10.96, 1.632], [5.864, 2.51, 1.931], [0.94, 1.582, 3.112], [2.737, 3.13, 8.995], [0.016, 2.348, 9.049], [5.748, 9.189, 0.052]], "Si": [[5.379, 7.541, 8.717], [7.48, 6.992, 1.577], [9.858, 9.021, 6.773], [1.981, 4.814, 5.361], [5.77, 0.265, 6.212], [9.851, 8.315, 2.552], [8.427, 1.838, 5.707], [5.806, 5.059, 3.361], [5.295, 2.814, 10.206], [6.888, 8.591, 6.211], [6.764, 4.934, 8.795], [9.061, 2.359, 2.6], [10.896, 6.797, 8.424], [7.402, 5.728, 5.765], [6.614, 0.262, 9.239], [10.071, 6.793, 0.079], [9.414, 0.314, 8.146], [2.517, 7.167, 7.39]], "Ti": [[2.794, 1.745, 6.08], [1.699, 8.911, 3.217], [10.032, 4.438, 6.626], [9.262, 4.19, 11.004], [3.322, 0.23, 1.184]]}}, "structure_relaxed_by_dft": {"cubic_cell_side_angstrom": 11.089, "positions_angstrom": {"O": [[1.414, 2.497, 9.704], [10.778, 0.849, 8.902], [10.478, 7.608, 7.096], [8.974, 3.738, 1.678], [1.873, 0.119, 6.81], [8.65, 3.227, 6.485], [9.039, 5.731, 5.718], [6.984, 5.285, 7.26], [6.66, 8.219, 0.832], [2.069, 1.551, 2.159], [2.29, 9.831, 1.918], [2.526, 4.484, 8.504], [10.922, 2.609, 2.848], [8.124, 0.768, 8.988], [0.431, 4.522, 5.595], [1.42, 6.901, 8.557], [11.043, 8.371, 3.63], [3.687, 3.002, 10.215], [2.189, 9.835, 4.75], [8.453, 7.587, 2.773], [6.07, 6.283, 9.426], [8.467, 9.018, 6.011], [5.342, 3.608, 2.889], [4.883, 1.429, 1.822], [0.125, 0.18, 2.955], [5.76, 1.32, 10.081], [2.135, 8.724, 6.938], [3.031, 0.38, 10.763], [9.329, 1.107, 1.567], [11.048, 2.964, 7.713], [6.752, 10.076, 10.289], [2.427, 6.194, 6.138], [6.738, 7.198, 5.467], [4.353, 0.88, 5.749], [4.917, 9.955, 1.008], [2.912, 3.517, 5.735], [2.167, 5.063, 3.768], [9.32, 0.754, 6.598], [11.003, 10.683, 0.422], [3.114, 2.075, 7.941], [5.956, 3.312, 0.544], [3.377, 5.531, 1.567], [9.368, 9.873, 2.216], [1.439, 1.592, 4.588], [5.865, 0.021, 7.847], [4.499, 5.863, 3.841], [6.461, 8.341, 7.792], [10.7, 5.339, 0.015], [5.809, 3.689, 8.954], [4.957, 8.468, 10.062], [6.919, 1.278, 5.747], [6.811, 4.807, 4.611], [8.07, 4.577, 9.726], [7.255, 2.109, 2.37], [8.93, 2.001, 4.189], [10.221, 7.511, 9.719], [2.726, 7.385, 3.198], [6.003, 9.829, 5.633], [10.296, 5.341, 8.207], [4.031, 7.264, 7.946], [0.024, 9.786, 5.987], [10.13, 2.828, 10.149], [10.622, 7.76, 1.236], [6.538, 5.894, 2.162], [9.603, 9.806, 8.173], [8.503, 6.449, 0.44]], "P": [[3.176, 5.928, 2.952], [1.565, 9.905, 6.14], [10.293, 11.001, 1.644], [5.884, 2.525, 1.921], [0.937, 1.586, 3.149], [2.719, 3.125, 8.995], [0.008, 2.35, 9.068], [5.765, 9.22, 0.059]], "Si": [[5.385, 7.568, 8.744], [7.496, 7.027, 1.582], [9.879, 9.039, 6.778], [1.998, 4.81, 5.388], [5.773, 0.252, 6.228], [9.872, 8.354, 2.551], [8.444, 1.833, 5.717], [5.836, 5.076, 3.371], [5.295, 2.839, 10.21], [6.897, 8.609, 6.227], [6.797, 4.961, 8.818], [9.087, 2.376, 2.604], [10.903, 6.804, 8.428], [7.44, 5.745, 5.776], [6.612, 0.271, 9.251], [10.078, 6.83, 0.066], [9.43, 0.31, 8.154], [2.518, 7.171, 7.414]], "Ti": [[2.794, 1.731, 6.098], [1.72, 8.886, 3.216], [10.052, 4.444, 6.628], [9.292, 4.202, 11.036], [3.342, 0.235, 1.246]]}}, "run_times": ["melt and quench on the learned potential PET-MAD-S 1.6 (with VASP's single points, to correct its pressure), 6 runs (97 to 104 atoms): 4,003 to 10,750 s each on 4 vCPUs (AMD EPYC, Intel Xeon).", "r²SCAN+rVV10 relaxation in VASP, 6 runs (97 to 104 atoms): 229 to 1,303 s each on 16 vCPUs (AMD EPYC, Intel Xeon).", "r²SCAN response to a field in VASP, 4 runs (97 to 104 atoms): 1,793 to 2,028 s each on 16 vCPUs (AMD EPYC).", "r²SCAN+rVV10 force constants in VASP, 4 runs (97 to 104 atoms): 531 to 813 s each on 16 vCPUs (AMD EPYC, Intel Xeon).", "r²SCAN+rVV10 elastic constants in VASP, 6 runs (97 to 104 atoms): 764 to 2,145 s each on 16 vCPUs (AMD EPYC, Intel Xeon).", "HSE06 levels in VASP, 4 runs (97 to 104 atoms): 189 to 265 s each on 16 vCPUs (AMD EPYC).", "r²SCAN optical spectrum in VASP, 4 runs (97 to 104 atoms): 701 to 993 s each on 16 vCPUs (AMD EPYC).", "r²SCAN response to a field in VASP (again, by damped steps, as the Born charges had missed their sum rule), 3 runs (97 to 104 atoms): 1,329 to 1,448 s each on 16 vCPUs (Intel Xeon)."]}